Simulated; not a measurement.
{"formula": "C34H30N4O2", "space_group": "P-1", "property": "relaxed structure and formation energy", "method": {"name": "r²SCAN+rVV10", "program": "dft", "known_error": "On molecular and organic crystals with hydrogen in our tests, none with a Hubbard U, it put 14 formation energies 0.1 eV per atom below their measured enthalpies, and made volumes 5% too small, on average. Its competing phases and elements may have used any of our builds. Put on one zero, their energies agreed within 0.13 meV per atom in nine of ten, but about one magnetic run in fifty ended in another state."}, "notes": ["The hull is built from a list of measured and predicted phases of these elements, in the same method. Most of those were relaxed by a learned potential and then loosely by DFT, which in a few left the potential's cell as it was.", "The formation energy leaves out zero-point energy, which matters with so much hydrogen.", "The cohesive energy is relative to free atoms, and not to free molecules.", "An organic compound can lie far above the hull and still keep, since its bonds change only over high barriers.", "The groups are judged by their atoms' distances, and leave out bonds to metals.", "A label such as C1 counts that element's sites, in the structure's order.", "The formation energy is relative to graphite, H₂ molecules, O₂ molecules and N₂ molecules.", "Our list of phases has no other structure of this formula, so none was compared.", "In a crystal of molecules, the gap in r²SCAN+rVV10 was typically 35 to 45% narrower than by G₀W₀ in our tests."], "values": {"formation_energy_eV_per_atom": -0.074, "energy_above_hull_meV_per_atom": 167, "cohesive_energy_eV_per_atom": 5.17, "band_gap_eV": 3.61, "gap_is_direct": false, "least_direct_gap_eV": 3.67, "density_g_per_cm3": 1.36, "volume_Å3_per_atom": 9.19, "magnetic_order": "none", "covalent_groups_of_non_metals_per_formula_unit": {"C14H12N2O": 2, "C6H6": 1}, "dimensions_of_bonding": 0, "is_polar": false, "nearest_neighbours_Å": {"H–O": 1.02, "C–H": 1.08, "C–N": 1.32, "C–O": 1.35, "C–C": 1.39}, "neighbours": {"C1, C2, C4, C5, C7, C9, C11, C12, C13, C15 and C17": "1 H at 1.08 to 1.09 Å and 2 C at 1.39 to 1.40 Å (C–C–C 117 to 122°)", "C3 and C8": "1 N at 1.38 Å and 2 C at 1.39 to 1.41 Å", "C6": "1 H at 1.08 Å and 2 N at 1.32 and 1.35 Å (N–C–N 113°)", "C10": "1 O at 1.35 Å and 2 C at 1.40 Å", "C14": "3 C (1 at 1.39, 1 at 1.40 and 1 at 1.51 Å)", "C16": "2 H at 1.09 and 1.10 Å (107° apart), 1 N at 1.45 Å and 1 C at 1.51 Å (N–C–C 113°)", "H1, H2, H3, H4, H5, H7, H8, H9, H10, H11, H12, H13, H14 and H15": "1 C at 1.08 to 1.10 Å", "H6": "1 O at 1.02 Å, facing 1 N at 1.65 Å (O–H···N 174°)", "O": "1 H at 1.02 Å and 1 C at 1.35 Å", "N1": "2 C at 1.32 and 1.38 Å (105° apart)", "N2": "3 C (1 at 1.35, 1 at 1.38 and 1 at 1.45 Å)"}, "lowest_mixture_of_other_formulas": [{"formula": "C", "share_of_atoms": 0.436}, {"formula": "CH4", "space_group": "I-43m", "share_of_atoms": 0.25, "formation_energy_eV_per_atom": -0.258, "structure_is_from": "the Materials Project"}, {"formula": "NH3·H2O", "space_group": "Pbca", "share_of_atoms": 0.2, "formation_energy_eV_per_atom": -0.675}, {"formula": "NH3", "space_group": "P2_13", "share_of_atoms": 0.114, "formation_energy_eV_per_atom": -0.365, "structure_is_from": "the Materials Project"}], "energy_above_that_mixture_meV_per_atom": 167}, "structure": {"cell": {"a": 8.831, "b": 9.148, "c": 9.696, "alpha": 73.89, "beta": 69.82, "gamma": 62.11}, "sites": [["C", "2i", 0.0091, 0.0332, 0.1778], ["C", "2i", 0.0692, 0.4898, 0.7869], ["C", "2i", 0.0847, 0.9402, 0.2962], ["C", "2i", 0.077, 0.4083, 0.6815], ["C", "2i", 0.0946, 0.1238, 0.0684], ["C", "2i", 0.1514, 0.7804, 0.4949], ["C", "2i", 0.2236, 0.483, 0.8018], ["C", "2i", 0.2416, 0.9408, 0.3023], ["C", "2i", 0.2512, 0.1228, 0.0759], ["C", "2i", 0.2405, 0.3134, 0.5933], ["C", "2i", 0.3275, 0.0313, 0.1934], ["C", "2i", 0.3449, 0.5968, 0.0927], ["C", "2i", 0.3857, 0.3936, 0.7101], ["C", "2i", 0.3968, 0.307, 0.6071], ["C", "2i", 0.413, 0.4233, 0.1259], ["C", "2i", 0.4286, 0.7982, 0.4877], ["C", "2i", 0.4314, 0.6734, 0.9675], ["H", "2i", 0.0426, 0.583, 0.3344], ["H", "2i", 0.0583, 0.4386, 0.1444], ["H", "2i", 0.0393, 0.1984, 0.9749], ["H", "2i", 0.1117, 0.9659, 0.8283], ["H", "2i", 0.1503, 0.6971, 0.5986], ["H", "2i", 0.1427, 0.2071, 0.522], ["H", "2i", 0.2189, 0.5474, 0.8826], ["H", "2i", 0.2242, 0.6736, 0.1645], ["H", "2i", 0.3128, 0.196, -0.0119], ["H", "2i", 0.3455, 0.3638, 0.2238], ["H", "2i", 0.3773, 0.8088, 0.9447], ["H", "2i", 0.4042, 0.7347, 0.6015], ["H", "2i", 0.4484, 0.0301, 0.1994], ["H", "2i", 0.4296, 0.9152, 0.4942], ["H", "2i", 0.5059, 0.3883, 0.7216], ["O", "2i", 0.2544, 0.2266, 0.4944], ["N", "2i", 0.0317, 0.8382, 0.4192], ["N", "2i", 0.2796, 0.8378, 0.4313]], "relaxed_in": "r²SCAN+rVV10", "before_relaxation": {"source": "a measured one from the Crystallography Open Database", "space_group": "P-1", "cell": {"a": 8.935, "b": 9.327, "c": 9.958, "alpha": 73.1, "beta": 69.12, "gamma": 62.15}, "sites": [["C", "2i", 0.0047, 0.028, 0.1853], ["C", "2i", 0.0764, 0.4841, 0.7848], ["C", "2i", 0.082, 0.9369, 0.2997], ["C", "2i", 0.085, 0.4025, 0.6842], ["C", "2i", 0.087, 0.1188, 0.0773], ["C", "2i", 0.1509, 0.78, 0.4921], ["C", "2i", 0.2284, 0.4773, 0.7988], ["C", "2i", 0.2361, 0.94, 0.3018], ["C", "2i", 0.2415, 0.1198, 0.0809], ["C", "2i", 0.2464, 0.3097, 0.5992], ["C", "2i", 0.319, 0.0315, 0.193], ["C", "2i", 0.3506, 0.5951, 0.0906], ["C", "2i", 0.389, 0.3876, 0.7117], ["C", "2i", 0.4009, 0.3019, 0.6125], ["C", "2i", 0.4166, 0.4279, 0.1269], ["C", "2i", 0.4256, 0.8018, 0.4799], ["C", "2i", 0.4332, 0.6678, 0.9646], ["H", "2i", 0.02, 0.5899, 0.3267], ["H", "2i", 0.0341, 0.4552, 0.1556], ["H", "2i", 0.0373, 0.1824, 0.9982], ["H", "2i", 0.1, 0.9723, 0.818], ["H", "2i", 0.1494, 0.7061, 0.5809], ["H", "2i", 0.155, 0.206, 0.523], ["H", "2i", 0.2228, 0.5335, 0.8673], ["H", "2i", 0.2471, 0.6613, 0.153], ["H", "2i", 0.2943, 0.1833, 0.0037], ["H", "2i", 0.3596, 0.3781, 0.2143], ["H", "2i", 0.3869, 0.7839, 0.9405], ["H", "2i", 0.4092, 0.7434, 0.5808], ["H", "2i", 0.4234, 0.033, 0.196], ["H", "2i", 0.4285, 0.906, 0.4816], ["H", "2i", 0.493, 0.3848, 0.7201], ["O", "2i", 0.2616, 0.2244, 0.5017], ["N", "2i", 0.0311, 0.8344, 0.4216], ["N", "2i", 0.2769, 0.8384, 0.4274]]}}, "measured": ["Measured at 173 K: a = 8.935 Å, b = 9.327 Å, c = 9.958 Å, α = 73.10°, β = 69.12° and γ = 62.15° (Rivera et al., Acta Crystallographica E, 2014; COD 2239005). The relaxed volume is 5.1% smaller. In the measured cell, the relaxed fractional coordinates put every atom but H within 0.11 Å of its measured place, and every H within 0.24 Å. A measured place of H is often rough, above all where it was found with X-rays, which hardly see H and put it too near the atom that it is bonded to."], "notes_on_the_results": {"notes": ["DFT reaches this structure both by itself and after a learned potential has taken the relaxation's first steps. No distortion of lower symmetry was looked for, except any that an order of spins or orbitals brings, so the crystal may be unstable against one.", "Its volume ends 5% smaller than in the measured structure from which it began. The calculation leaves out thermal and zero-point expansion.", "The strongest bonds, judged by their lengths, form separate C₁₄H₁₂ON₂ and C₆H₆ groups, and the shortest contact between those is H–N at 1.65 Å. That joins two of one kind of part, and not parts of different kinds. Between atoms other than H it is O–N at 2.66 Å.", "No moments survive from a start with parallel spins.", "The band gap is indirect, from the zone-boundary point k = (0.5, 0, 0.5) to the zone-boundary point k = (0.5, 0, 0). The least direct gap lies at a point near k = (0.58, 0.07, 0.41). Here k is in the reciprocal axes of the conventional cell."]}, "run_times": {"relaxation_and_ground_state": ["The learned potential PET-MAD, first guess at the structure, which DFT may not use (70 atoms): 37 s on 4 vCPUs (Intel Xeon).", "r²SCAN+rVV10 single point, 2 runs (70 atoms, 18 k-points, spin-polarised): 17 to 25 s each on 16 vCPUs.", "r²SCAN+rVV10 relaxation, 4 runs (70 atoms): from 21 s (12 k-points, 10 steps) to 32 s (18 k-points, 13 steps) on 16 vCPUs (AMD EPYC), summing to 1.7 min.", "r²SCAN+rVV10 single point with band energies, 3 runs (70 atoms, 18 k-points): from 22 s (bands at 60 k-points) to 42 s (bands at 98 k-points) on 16 vCPUs, summing to 86 s.", "Together these used 64 vCPU-minutes."]}}